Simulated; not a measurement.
{"title": "Selective deposition: MoO₂Cl₂ [dichlorodioxomolybdenum] on a layer of the inhibitor aniline on bare Mo(110)", "layer": {"each_molecule_binds_by": "aniline → C₆H₆N* + ½ H₂", "molecules_in_the_full_cell": 4, "molecules_per_nm2": 2.6, "note": "The layer is taken as given here, whether or not it would form and last at a process's temperature."}, "notation": "A star marks what is bound to the surface, and an inhibitor's group is written as its formula in square brackets.", "series": [{"series": "Selective deposition: MoO₂Cl₂ [dichlorodioxomolybdenum] on a layer of aniline on each surface", "what_changes": "the surface"}, {"series": "Selective deposition: each precursor on a layer of aniline on bare Mo(110)", "what_changes": "the precursor"}, {"series": "Selective deposition: MoO₂Cl₂ [dichlorodioxomolybdenum] on a layer of each inhibitor on bare Mo(110)", "what_changes": "the inhibitor"}], "method": {"slab": "The slab was cut from the bulk crystal, with 4 atomic layers. The lowest 2 are held at the bulk's places. Its pattern was then repeated in a wider cell. Learned potentials proposed the layer's packing. For this record DFT relaxed all but the 44 held atoms of the slab's 140 (Mo₈₈C₂₄H₂₄N₄), in a periodic cell of 12.96 by 13.34 Å at 117° (1.54 nm²) that is 27.5 Å high. Those atoms and that height are the full layer's.", "dft": "Plane-wave PAW DFT, with a cutoff of 540 eV (around which the plane waves fade out), a 2×2 mesh of k-points shifted from Γ by 0.5 and 0.5 of a step, Gaussian smearing of 0.2 eV and a dipole correction. Each gas is one molecule in a box, at the same cutoff. Structures were converged on r²SCAN+rVV10's own forces, to 0.05 eV/Å, or at worst 0.1, unless a doubt says otherwise, by our optimiser, in which a learned potential only chooses the next point. Each energy is then a single point with a search for lower electronic states, magnetic ones included. The values in optB88-vdW and rev-vdW-DF2 are such single points on r²SCAN+rVV10's structures, and not those methods' own minima or saddles.", "search": "The structures were proposed by the potential PET-MAD (PET-MAD-S 1.6, learned from r²SCAN without spin), with D3(BJ) added. For binding, the whole precursor was dropped on the layer from up to 32 starts, and the lowest were briefly annealed with the layer. A reaction's own start counts as bound too, unless the potential's way in to it has a hump that would hinder it. A lower start behind such a hump is noted, or listed as a reaction if it binds by over 1.8 eV. Each search's energies count from the lowest, in DFT, of a few forms of the layer alone, among them any lower one that it had itself made. These reactions were searched, unless a note says otherwise: the sort that is fastest on the clean face and up to two others, at the roomiest places that the layer leaves, and the likeliest of a few sorts of attack on the inhibitor. For each, the precursor was lowered into the layer from up to 32 starts, held with its bonds half made, and annealed. The lowest structures were climbed to saddles, or scanned along those bonds. Where the top was low, the precursor was also drawn back out by stages, to look for a higher point on its way in. DFT then converged the best path's top and its products, but didn't follow the path between them. A saddle has a negative curvature in DFT along the reacting bonds, and may have soft unstable motions besides. Where none was reached, the top is a structure that springs held, without the springs' energy, which can lie above or below the true saddle. Where the way in has a top too, the values are for the one whose free energy at 500 K is estimated to be higher, and each rate takes whichever is higher by its own method and temperature. A second learned potential also annealed some of the best structures, and its structure is used where DFT found that clearly lower. A lower pose or path, or another reaction altogether, may exist.", "warnings": "The optimiser's points go through the program's interface for dynamics, which can warn of a trajectory's energy whenever the search jumps to an unrelated structure. A real change of electronic state at a given structure shows against its single point, and is then listed as a doubt.", "states": "All of these are r²SCAN+rVV10's, unless a key names another method. An atom's number is its place in the cell, and a bonded neighbour is any atom within about 1.3 times the sum of the covalent radii, which at a saddle can be a mere contact. Energies count from the surface before the step, with any arriving gas far away. Atoms' moments are Hirshfeld's. The dipole is the whole cell's, and is positive where its positive end is on top. The room above a site is the mean distance to the inhibitors' nearest heavy atom from points 1.5, 3 and 4.5 Å above it, each counted up to 6 Å. Positions are those of the precursor and the atoms that hold it, with the vacuum along +z.", "rates": "Rates are by transition-state theory, from each named method's energies on r²SCAN+rVV10's structures, with a value for each temperature. The spread is the range of the methods' logarithms. rev-vdW-DF2 and optB88-vdW are close kin, so their agreement shows little. Gases are ideal, with their translation, rigid rotation, symmetry number and spin. Vibrations from the clean face are r²SCAN+rVV10's harmonic ones for the same sort of state without the inhibitor, so they leave out any entropy that crowding takes. Estimated vibrations come from a rule of ours, which turns a gas's rigid motions into soft vibrations and is fitted to calculated ones, so their prefactors are only typical ones. On 919 calculated states, most of them outside that fit, it misses the free energy's thermal part by 12% on average (about 13-fold in a rate at 280 °C), and by far more with bulky ligands, so it's shifted to match a like calculated state where there is one. Every site is taken to cover 0.2 nm², to match the calculated one, to ignore its neighbours and to trap each molecule that strikes it while it's empty. Desorption follows from that by detailed balance. “At once” marks a constant over kT/h, about 10¹³ s⁻¹, where this theory fails and no spread is given. A reaction's rate is how fast an unreacted site is converted for good, if that were its only reaction. A product can fall back until its by-product leaves, or until a further step uses it up, which is assumed to take a second. Only the time that a site spends unreacted is counted, so a rate can exceed that step's. The rate includes the wait for a molecule, so it can't exceed the collisions, and methods that all reach that limit may still differ on the barrier. Tunnelling, other conformers and a weakly bound molecule's free gliding are left out, so the spread isn't the whole error. These are single steps on an ideal face, and not rates of growth."}, "known_errors": ["This method's transition states missed our check against measurements: r²SCAN+rVV10 put 18 of 19, mostly of small molecules on silicon and metals, lower against the gas than experiments do, and was off by 0.38 eV on average (76% of their mean size, or 3.7 decades in a rate at 250 °C), and rev-vdW-DF2 by 0.30 eV (59%). A second check judged r²SCAN+rVV10's mean errors by pass marks that we fixed beforehand. Its measurements are mostly of small molecules, and its desorptions mostly of weakly bound ones, near 200 K. The 55 free-energy barriers to desorption from metals were 22% off, mostly too high, which passes, but is no better than guessing one value for all (rev-vdW-DF2 was 30% off, mostly too low, and misses). Without Au and Ag r²SCAN+rVV10's error is 32%, which would miss. The 31 on bare oxides and graphite were 18% off, which passes (rev-vdW-DF2 was 29% off, and misses). The 20 prefactors of desorption were 1.5 decades off, mostly too high, which only just passes, but is no better than guessing one value for all. The 16 free-energy barriers to a first reaction on metals were 26% off, mostly too low, which misses (rev-vdW-DF2 was 26% off, mostly too low, and misses). The 14 free-energy barriers to a layer's decomposition on metals were 51% off, mostly too high, which misses, and is no better than guessing one value for all (rev-vdW-DF2 was 50% off, and misses). The worst was four times too high, in a perfect layer that left its fragments no free site, and 3 more layers gave no value. The 10 chances that a precursor reacts at a collision were 4.2 decades off, too high in 8, which misses, and is no better than guessing one value for all (rev-vdW-DF2 was 4.0 decades off, too high in 8, and misses). About half of those references are our estimates from the dose that saturates a face, whereas the calculation is for its best site. The 12 chances that H₂ or CH₄ reacts at a collision with a metal were 1.6 decades off, too high in 12, which passes (rev-vdW-DF2 was 1.0 decades off, too high in 10, and passes). The 43 full layers' densities were 27% off, which misses. On metals the outcome was right for 42 of 43 molecules that react on heating, and 18 of 27 that leave whole, which misses. Another 5 of its slowest cases hadn't ended. No rate was checked for a precursor of Mo, Ru or Hf, on a native oxide, or for any precursor on a layer.", "The layer is one packing in a small periodic cell, on an ideal slab, and a missing molecule repeats in every cell. A real layer has a range of gaps, and boundaries and dirt, and can spread aside to make room. A co-reactant can also change it, as by hydrolysing a silane's remaining ligands. So these numbers don't say whether a real film grows. No barrier in a layer has been checked against a measurement.", "Forty cases on layers were searched again, from another seed and with twice the effort. In r²SCAN+rVV10, 76 bound states moved by 0.06 eV on average (5% of the binding), and three were lower by 0.2 to 0.9 eV. 126 reactions' tops moved by 0.15 eV (13% of their mean distance from the gas's level): 12 were lower by 0.2 to 1.3 eV, and 14 higher by 0.2 to 1.0. So the fastest rate at 250 °C moved over a hundredfold on 17 of 75 faces. Both searches share their potentials and their rules for sites, and can miss the same path.", "Outside the rates, energies are electronic ones, extrapolated to no smearing, with no zero-point, thermal or entropy terms and no spin–orbit coupling. They hold for this slab and coverage, and the slab's size wasn't varied for this case.", "These are calculated steps on ideal slabs, and no forecast of whether or where a film grows, even where the methods agree. A rule that we built on such steps called 22 of 50 published cases of selective deposition rightly (44%), where always saying “no selectivity” gets 25."], "on_the_full_layer": {"the_layer_alone": {"room_above_the_roomiest_site_Å": 2.8, "work_function_eV": 3.11, "dipole_e_Å": 1.47}, "binding": {"doubts": ["Some of these results are doubtful; see the notes after them."], "value": {"quantity": "adsorption energy of the whole precursor, which is negative where it binds", "eV": {"r²SCAN+rVV10": -1.15, "optB88-vdW": -1.16, "rev-vdW-DF2": -0.97}, "agreement": "The slab's 3 methods with dispersion agree on the sign, and span 0.19 eV, or 17% of r²SCAN+rVV10's value."}, "held_by": "the charge that it has traded with the surface, with hydrogen bonding of its O to an inhibitor's H", "shortest_distances_Å": {"its O to an inhibitor's H": 1.97}, "height_of_its_Mo_above_the_undisturbed_layer's_highest_heavy_atom_Å": 2.9, "bader_charge_of_the_bound_molecule_e": -0.64, "notes_on_the_results": {"doubts": ["The bound precursor is partly or wholly an ion, with no bond to the face or the layer. Such ions repel, so this binding holds only for about one to a cell, and doesn't show that they would fill the sites. No hybrid checked that transfer of charge, which semilocal functionals tend to overstate."]}}, "reactions": [{"sort": "scission of its Mo–Cl bond", "equation": "MoO₂Cl₂ → MoO₂Cl* + Cl*"}, {"sort": "scission of its Mo–O bond", "equation": "MoO₂Cl₂ → MoOCl₂* + O*", "outcome": "DFT converged a saddle, which in the learned potential leads from the whole precursor to the products.", "doubts": ["Some of these results are doubtful; see the notes after them."], "values": [{"quantity": "energy of the saddle, from the layer and the gas apart", "eV": {"r²SCAN+rVV10": -1.02, "optB88-vdW": -0.57, "rev-vdW-DF2": -0.48}, "agreement": "The slab's 3 methods with dispersion agree on the sign, and span 0.54 eV, or 53% of r²SCAN+rVV10's value."}, {"quantity": "barrier, from the bound precursor to the saddle", "eV": {"r²SCAN+rVV10": 0.13, "optB88-vdW": 0.59, "rev-vdW-DF2": 0.5}, "agreement": "The slab's 3 methods with dispersion span 0.46 eV, or 354% of r²SCAN+rVV10's value."}, {"quantity": "that top less the same reaction's on the clean face, each from its own reactants apart, in its own cell and at its own best site, which needn't be the same one", "eV": {"r²SCAN+rVV10": 4.14, "optB88-vdW": 4.06, "rev-vdW-DF2": 4.17}, "agreement": "The slab's 3 methods with dispersion agree on the sign, and span 0.11 eV, or 3% of r²SCAN+rVV10's value."}, {"quantity": "reaction energy with all the products on the surface, from the layer and the gas apart", "eV": {"r²SCAN+rVV10": -1.22, "optB88-vdW": -0.68, "rev-vdW-DF2": -0.64}, "agreement": "The slab's 3 methods with dispersion agree on the sign, and span 0.58 eV, or 48% of r²SCAN+rVV10's value."}], "states": [{"state": "the reaction's top", "energy_eV": -1.02, "lengths_Å": {"Mo141–O143": 2.69, "Mo141–Mo68": 4.01, "O143–Mo87": 2.06}, "height_of_its_Mo_above_the_undisturbed_layer's_highest_heavy_atom_Å": 1.4, "bonded_neighbours_Å": {"Mo68": "O143 2.15, N89 2.28, 10 Mo at 2.64 to 3.21", "Mo87": "O143 2.06, 10 Mo at 2.58 to 3.15", "Mo141": "O142 1.69, C95 2.17, Cl145 2.30, Cl144 2.36", "O143": "Mo87 2.06, Mo86 2.07, Mo68 2.15"}, "bader_charges_e": {"Mo68": 0.51, "Mo87": 0.34, "Mo141": 1.96, "O143": -1.17}, "moments_muB": {"cell": 1.56, "Mo68": 0.01, "Mo87": 0.01, "Mo141": 1.26, "O143": 0.01}, "work_function_eV": 4.26, "dipole_e_Å": 0.49}, {"state": "the products on the surface", "energy_eV": -1.22, "lengths_Å": {"Mo141–O143": 3.75, "Mo141–Mo68": 4.27, "O143–Mo87": 2.0}, "height_of_its_Mo_above_the_undisturbed_layer's_highest_heavy_atom_Å": 1.6, "bonded_neighbours_Å": {"Mo68": "O143 2.07, 10 Mo at 2.64 to 3.14", "Mo87": "O143 2.00, 10 Mo at 2.63 to 3.15", "Mo141": "O142 1.67, N89 2.13, C95 2.23, C90 2.47, Cl145 2.32, Cl144 2.35", "O143": "Mo87 2.00, Mo86 2.06, Mo68 2.07"}, "bader_charges_e": {"Mo68": 0.32, "Mo87": 0.36, "Mo141": 2.11, "O143": -1.15}, "moments_muB": {"cell": 0.95, "Mo68": 0.0, "Mo87": 0.0, "Mo141": 0.79, "O143": 0.0}, "work_function_eV": 4.28, "dipole_e_Å": 0.47}], "positions_Å": {"the reaction's top": "Mo68 4.13 11.30 12.78; Mo86 6.92 11.92 12.87; Mo87 6.45 9.21 12.59; C95 4.06 8.50 14.80; Mo141 4.97 9.69 16.36; O142 6.61 9.32 16.54; O143 5.78 10.58 13.96; Cl144 4.15 11.84 16.92; Cl145 3.76 8.54 17.94"}, "notes_on_the_results": {"doubts": ["The search moved inhibitors by up to 1.8 Å across the face, and the energies include that. No barrier to those moves was calculated, so the layer may block more than this shows."]}}, {"sort": "an attack at the inhibitor's own N–H", "equation": "[C₆H₅N]H* + MoO₂Cl₂ → [C₆H₅N]MoO₂Cl* + HCl", "outcome": "DFT converged a saddle, which in the learned potential leads from the whole precursor to the products. On the way in between the inhibitors, the potential found no hump that lay above both its own top of the reaction and a level 1.1 eV under the gas.", "values": [{"quantity": "energy of the saddle, from the layer and the gas apart", "eV": {"r²SCAN+rVV10": 0.45, "optB88-vdW": 0.48, "rev-vdW-DF2": 0.62}, "agreement": "The slab's 3 methods with dispersion agree on the sign, and span 0.17 eV, or 38% of r²SCAN+rVV10's value."}, {"quantity": "barrier, from the bound precursor to the saddle", "eV": {"r²SCAN+rVV10": 1.6, "optB88-vdW": 1.64, "rev-vdW-DF2": 1.59}, "agreement": "The slab's 3 methods with dispersion span 0.05 eV, or 3% of r²SCAN+rVV10's value."}, {"quantity": "reaction energy with all the products on the surface, from the layer and the gas apart", "eV": {"r²SCAN+rVV10": -0.53, "optB88-vdW": -0.44, "rev-vdW-DF2": -0.33}, "agreement": "The slab's 3 methods with dispersion agree on the sign, and span 0.20 eV, or 38% of r²SCAN+rVV10's value."}, {"quantity": "reaction energy with its last product in the gas, from the layer and the gas apart", "eV": {"r²SCAN+rVV10": 0.08, "optB88-vdW": 0.11, "rev-vdW-DF2": 0.19}, "agreement": "The slab's 3 methods with dispersion agree on the sign, and span 0.11 eV, about a value near zero."}], "states": [{"state": "the reaction's top", "energy_eV": 0.45, "lengths_Å": {"H96–Cl144": 1.43, "Mo141–N89": 1.98, "N89–H96": 1.59, "Mo141–Cl144": 3.19}, "height_of_its_Mo_above_the_undisturbed_layer's_highest_heavy_atom_Å": 1.9, "bonded_neighbours_Å": {"N89": "C90 1.43, Mo141 1.98, Mo72 2.43", "H96": "Cl144 1.43", "Mo141": "O142 1.69, O143 1.70, N89 1.98, Cl145 2.28", "Cl144": "H96 1.43"}, "bader_charges_e": {"N89": -1.25, "H96": 0.38, "Mo141": 2.44, "Cl144": -0.5}, "work_function_eV": 4.3, "dipole_e_Å": 0.46}, {"state": "the products on the surface", "energy_eV": -0.53, "lengths_Å": {"H96–Cl144": 1.38, "Mo141–N89": 2.02, "N89–H96": 4.38, "Mo141–Cl144": 4.54}, "height_of_its_Mo_above_the_undisturbed_layer's_highest_heavy_atom_Å": 1.4, "bonded_neighbours_Å": {"N89": "C90 1.48, Mo141 2.02, Mo72 2.17, Mo68 2.26", "H96": "Cl144 1.38", "Mo141": "O143 1.70, O142 1.76, N89 2.02, C90 2.18, Cl145 2.32", "Cl144": "H96 1.38"}, "bader_charges_e": {"N89": -1.25, "H96": 0.47, "Mo141": 2.35, "Cl144": -0.52}, "work_function_eV": 4.58, "dipole_e_Å": 0.22}, {"state": "the surface without what leaves", "energy_eV": 0.08, "lengths_Å": {"Mo141–N89": 2.0}, "height_of_its_Mo_above_the_undisturbed_layer's_highest_heavy_atom_Å": 1.4, "bonded_neighbours_Å": {"N89": "C90 1.47, Mo141 2.00, Mo72 2.16, Mo68 2.30", "Mo141": "O143 1.71, O142 1.72, N89 2.00, C90 2.28, Cl145 2.32"}, "bader_charges_e": {"N89": -1.26, "Mo141": 2.38}, "work_function_eV": 4.23, "dipole_e_Å": 0.51}]}], "rates": {"celsius": [250, 400, 550], "gas_pressure_Pa": 10, "log10_collisions_with_a_site_per_second": [4.2, 4.2, 4.1], "the_whole_molecule": {"vibrations": "estimated", "entropy_of_adsorption_J_per_mol_K_at_400_C_and_1_bar": -163, "desorption": {"log10_prefactor_per_second_at_400_C": 16.4, "arrhenius_activation_energy_eV_at_400_C": {"r²SCAN+rVV10": 1.01, "rev-vdW-DF2": 0.83, "optB88-vdW": 1.01}, "log10_rate_constant_per_second": {"r²SCAN+rVV10": [6.7, 8.9, 10.3], "rev-vdW-DF2": [8.4, 10.2, 11.3], "optB88-vdW": [6.6, 8.8, 10.2], "spread": [1.8, 1.4, 1.1]}}, "log10_share_of_sites_taken_if_it_did_not_react": {"r²SCAN+rVV10": [-2.5, -4.7, -6.1], "rev-vdW-DF2": [-4.2, -6.1, -7.2], "optB88-vdW": [-2.4, -4.7, -6.1], "spread": [1.8, 1.4, 1.1]}}, "reactions": [{"equation": "MoO₂Cl₂ → MoO₂Cl* + Cl*"}, {"equation": "MoO₂Cl₂ → MoOCl₂* + O*", "note": "By r²SCAN+rVV10 at 250 °C its product mostly falls back, so its rate rests on the assumed further step, and would be higher if that is quicker.", "vibrations": "estimated", "over_its_transition_state_from_the_bound_molecule": {"log10_prefactor_per_second_at_400_C": 11.5, "arrhenius_activation_energy_eV_at_400_C": {"r²SCAN+rVV10": 0.16, "rev-vdW-DF2": 0.52, "optB88-vdW": 0.62}, "log10_rate_constant_per_second": {"r²SCAN+rVV10": [10.0, 10.3, 10.5], "rev-vdW-DF2": [6.5, 7.6, 8.3], "optB88-vdW": [5.5, 6.8, 7.7], "spread": [4.5, 3.5, 2.8]}}, "log10_reverse_rate_constant_per_second": {"r²SCAN+rVV10": [10.8, 11.3, 11.7], "rev-vdW-DF2": [11.1, 11.5, 11.9], "optB88-vdW": [11.6, 11.9, 12.2], "spread": [0.8, 0.6, 0.5]}, "log10_rate_of_first_reaching_its_product_per_site_per_second": {"r²SCAN+rVV10": [4.2, 4.1, 3.9], "rev-vdW-DF2": [2.2, 1.5, 1.1], "optB88-vdW": [3.1, 2.1, 1.6], "spread": [2.0, 2.6, 2.8]}, "log10_rate_per_site_per_second_if_it_were_the_only_reaction": {"r²SCAN+rVV10": [-3.3, -5.8, -7.3], "rev-vdW-DF2": [-8.8, -10.1, -10.8], "optB88-vdW": [-8.5, -9.8, -10.6], "spread": [5.5, 4.3, 3.5]}}, {"equation": "[C₆H₅N]H* + MoO₂Cl₂ → [C₆H₅N]MoO₂Cl* + HCl, where the inhibitor's group is in square brackets", "vibrations": "estimated", "over_its_transition_state_from_the_bound_molecule": {"log10_prefactor_per_second_at_400_C": 11.5, "arrhenius_activation_energy_eV_at_400_C": {"r²SCAN+rVV10": 1.57, "rev-vdW-DF2": 1.57, "optB88-vdW": 1.61}, "log10_rate_constant_per_second": {"r²SCAN+rVV10": [-3.7, -0.3, 1.9], "rev-vdW-DF2": [-3.6, -0.3, 1.9], "optB88-vdW": [-4.0, -0.6, 1.6], "spread": [0.4, 0.3, 0.3]}}, "log10_reverse_rate_constant_per_second": {"r²SCAN+rVV10": [3.4, 5.6, 7.0], "rev-vdW-DF2": [3.6, 5.7, 7.1], "optB88-vdW": [3.9, 6.0, 7.3], "spread": [0.5, 0.4, 0.3]}, "desorption_of_its_by_product": {"log10_prefactor_per_second_at_400_C": 15.9, "arrhenius_activation_energy_eV_at_400_C": {"r²SCAN+rVV10": 0.48, "rev-vdW-DF2": 0.4, "optB88-vdW": 0.42}, "log10_rate_constant_per_second": {"r²SCAN+rVV10": [11.3, 12.4, 13.0], "rev-vdW-DF2": [12.1, 13.0, "at once"], "optB88-vdW": [11.8, 12.8, "at once"], "spread": [0.8, 0.6, null]}}, "log10_chance_that_a_colliding_molecule_reacts_before_it_leaves": {"r²SCAN+rVV10": [-10.4, -9.2, -8.4], "rev-vdW-DF2": [-12.0, -10.5, -9.4], "optB88-vdW": [-10.7, -9.4, -8.6], "spread": [1.6, 1.3, 1.0]}, "log10_rate_per_site_per_second_if_it_were_the_only_reaction": {"r²SCAN+rVV10": [-6.1, -5.0, -4.3], "rev-vdW-DF2": [-7.8, -6.3, -5.3], "optB88-vdW": [-6.5, -5.3, -4.5], "spread": [1.7, 1.3, 1.0]}}]}}, "on_the_layer_with_one_molecule_missing": {"the_layer_alone": {"room_above_the_roomiest_site_Å": 3.7, "work_function_eV": 3.27, "dipole_e_Å": 1.34}, "binding": {"value": {"quantity": "adsorption energy of the whole precursor, which is negative where it binds", "eV": {"r²SCAN+rVV10": -5.66, "optB88-vdW": -5.16, "rev-vdW-DF2": -5.1}, "agreement": "The slab's 3 methods with dispersion agree on the sign, and span 0.56 eV, or 10% of r²SCAN+rVV10's value."}, "held_by": "bonding of its Mo to the face's Mo, bonding of its O to the face's Mo and bonding of its Cl to the face's Mo", "shortest_distances_Å": {"its Mo to the face's Mo": 2.38, "its O to the face's Mo": 2.07}, "height_of_its_Mo_above_the_undisturbed_layer's_highest_heavy_atom_Å": -0.3, "bader_charge_of_the_bound_molecule_e": -2.29}, "reactions": [{"sort": "scission of its Mo–Cl bond", "equation": "MoO₂Cl₂ → MoO₂Cl* + Cl*", "outcome": "DFT converged a saddle, which in the learned potential leads from the whole precursor to the products. On the way in between the inhibitors, the potential found no hump that lay above both its own top of the reaction and a level 1.1 eV under the gas.", "values": [{"quantity": "energy of the saddle, from the layer and the gas apart", "eV": {"r²SCAN+rVV10": -5.55, "optB88-vdW": -5.02, "rev-vdW-DF2": -4.96}, "agreement": "The slab's 3 methods with dispersion agree on the sign, and span 0.59 eV, or 11% of r²SCAN+rVV10's value."}, {"quantity": "barrier, from the bound precursor to the saddle", "eV": {"r²SCAN+rVV10": 0.11, "optB88-vdW": 0.15, "rev-vdW-DF2": 0.15}, "agreement": "The slab's 3 methods with dispersion span 0.04 eV, or 36% of r²SCAN+rVV10's value."}, {"quantity": "reaction energy with all the products on the surface, from the layer and the gas apart", "eV": {"r²SCAN+rVV10": -5.62, "optB88-vdW": -5.02, "rev-vdW-DF2": -5.02}, "agreement": "The slab's 3 methods with dispersion agree on the sign, and span 0.60 eV, or 11% of r²SCAN+rVV10's value."}], "states": [{"state": "the reaction's top", "energy_eV": -5.55, "lengths_Å": {"Mo128–Cl131": 2.71, "Mo128–Mo82": 2.56, "Cl131–Mo81": 3.0}, "height_of_its_Mo_above_the_undisturbed_layer's_highest_heavy_atom_Å": -0.4, "bonded_neighbours_Å": {"Mo81": "10 Mo at 2.63 to 3.12", "Mo82": "O130 2.09, 11 Mo at 2.56 to 3.15", "Mo128": "O130 2.15, O129 2.16, Cl132 2.36, Cl131 2.71, Mo78 2.45, Mo82 2.56, Mo77 2.81, Mo83 3.02", "Cl131": "Mo77 2.55, Mo128 2.71, Mo76 2.95"}, "bader_charges_e": {"Mo81": 0.14, "Mo82": 0.29, "Mo128": 1.01, "Cl131": -0.67}, "work_function_eV": 3.9, "dipole_e_Å": 0.79}, {"state": "the products on the surface", "energy_eV": -5.62, "lengths_Å": {"Mo128–Cl131": 3.49, "Mo128–Mo82": 2.58, "Cl131–Mo81": 2.71}, "height_of_its_Mo_above_the_undisturbed_layer's_highest_heavy_atom_Å": -0.4, "bonded_neighbours_Å": {"Mo81": "10 Mo at 2.64 to 3.13, Cl131 2.71", "Mo82": "O130 2.09, 11 Mo at 2.58 to 3.15", "Mo128": "O129 2.04, O130 2.08, Cl132 2.33, Mo78 2.53, Mo82 2.58, Mo83 2.63, Mo77 3.03", "Cl131": "Mo76 2.52, Mo77 2.54, Mo81 2.71"}, "bader_charges_e": {"Mo81": 0.18, "Mo82": 0.27, "Mo128": 0.99, "Cl131": -0.67}, "work_function_eV": 3.76, "dipole_e_Å": 0.91}], "positions_Å": {"the reaction's top": "Mo76 5.36 1.11 12.73; Mo77 4.95 -1.59 12.67; Mo78 4.57 -4.23 12.60; Mo79 4.14 -6.93 12.76; Mo81 2.68 0.55 12.56; Mo82 2.27 -2.08 12.53; Mo83 1.80 -4.99 12.85; Mo87 -0.30 -2.74 12.66; Mo128 3.50 -3.13 14.52; O129 3.45 -5.25 14.09; O130 1.41 -3.25 14.03; Cl131 4.23 -0.55 14.89; Cl132 4.65 -3.45 16.55"}}], "not_searched": ["No further reaction was searched, since in the learned potential the precursor reacts freely with the face itself."], "note_on_the_rates": "The bound precursor hardly leaves at these temperatures, so its metal is taken up however slowly it then reacts.", "rates": {"celsius": [250, 400, 550], "gas_pressure_Pa": 10, "log10_collisions_with_a_site_per_second": [4.2, 4.2, 4.1], "the_whole_molecule": {"vibrations": "estimated", "entropy_of_adsorption_J_per_mol_K_at_400_C_and_1_bar": -196, "desorption": {"log10_prefactor_per_second_at_400_C": 18.2, "arrhenius_activation_energy_eV_at_400_C": {"r²SCAN+rVV10": 5.55, "rev-vdW-DF2": 4.99, "optB88-vdW": 5.05}, "log10_rate_constant_per_second": {"r²SCAN+rVV10": [-35.3, -23.4, -15.8], "rev-vdW-DF2": [-29.9, -19.2, -12.4], "optB88-vdW": [-30.5, -19.6, -12.8], "spread": [5.4, 4.2, 3.4]}}, "log10_share_of_sites_taken_if_it_did_not_react": {"r²SCAN+rVV10": [0.0, 0.0, 0.0], "rev-vdW-DF2": [0.0, 0.0, 0.0], "optB88-vdW": [0.0, 0.0, 0.0], "spread": [0.0, 0.0, 0.0]}}, "reactions": [{"equation": "MoO₂Cl₂ → MoO₂Cl* + Cl*", "note": "By r²SCAN+rVV10 at 250 °C its product mostly falls back, so its rate rests on the assumed further step, and would be higher if that is quicker, as when its parts move apart on the metal or one of them desorbs.", "vibrations": "from the clean face and estimated", "over_its_transition_state_from_the_bound_molecule": {"log10_prefactor_per_second_at_400_C": 13.2, "arrhenius_activation_energy_eV_at_400_C": {"r²SCAN+rVV10": 0.17, "rev-vdW-DF2": 0.2, "optB88-vdW": 0.2}, "log10_rate_constant_per_second": {"r²SCAN+rVV10": [11.6, 11.9, 12.2], "rev-vdW-DF2": [11.3, 11.7, 12.0], "optB88-vdW": [11.3, 11.7, 12.0], "spread": [0.3, 0.2, 0.2]}}, "log10_reverse_rate_constant_per_second": {"r²SCAN+rVV10": [12.0, 12.2, 12.4], "rev-vdW-DF2": [12.0, 12.3, 12.5], "optB88-vdW": [12.6, 12.7, 12.8], "spread": [0.6, 0.5, 0.4]}, "log10_rate_of_first_reaching_its_product_per_site_per_second": {"r²SCAN+rVV10": [4.2, 4.2, 4.1], "rev-vdW-DF2": [4.2, 4.2, 4.1], "optB88-vdW": [4.2, 4.2, 4.1], "spread": [0.0, 0.0, 0.0]}, "log10_rate_per_site_per_second": {"r²SCAN+rVV10": [-0.4, -0.3, -0.3], "rev-vdW-DF2": [-0.8, -0.6, -0.5], "optB88-vdW": [-1.3, -1.0, -0.8], "spread": [0.9, 0.7, 0.5]}}]}}, "run_times": ["annealing of the layer with the learned potential PET-MAD and D3(BJ), 2 runs (127 to 140 atoms): 355 to 423 s each on 16 vCPUs (AMD EPYC).", "search for the precursor's poses on the layer with the learned potential PET-MAD and D3(BJ), 2 runs (132 to 145 atoms): 530 to 905 s each on 16 vCPUs (AMD EPYC).", "search for the precursor's reaction in the layer with the learned potential PET-MAD and D3(BJ), 4 runs (132 to 145 atoms): 1,589 to 4,054 s each on 16 vCPUs (AMD EPYC).", "r²SCAN+rVV10 relaxation of a molecule in the DFT code, with the learned potential PET-MAD choosing the steps, 2 runs (2 to 5 atoms): 15 to 22 s each on 8 vCPUs (AMD EPYC).", "r²SCAN+rVV10 single point of a molecule in the DFT code, with a search for lower electronic states, 2 runs (2 to 5 atoms): 16 to 33 s each on 8 vCPUs (AMD EPYC).", "r²SCAN+rVV10 relaxation, with the learned potential PET-MAD choosing the steps, 17 runs (127 to 145 atoms): 128 to 711 s each on 16 vCPUs (AMD EPYC).", "anneals by molecular dynamics, and relaxations with a learned potential, and not DFT, 6 runs (132 to 145 atoms): 89 to 189 s each on one shared H100.", "r²SCAN+rVV10 single point, with a search for lower electronic states, 14 runs (127 to 145 atoms): 1,151 to 5,353 s each on 16 vCPUs (AMD EPYC, Intel Xeon).", "r²SCAN+rVV10 relaxation, with the learned potential PET-MAD choosing the steps, 3 runs (145 atoms): 778 to 1,052 s each on 32 vCPUs (AMD EPYC, Intel Xeon).", "r²SCAN+rVV10 single point, with a search for lower electronic states, 5 runs (145 atoms): 556 to 1,034 s each on 32 vCPUs (AMD EPYC, Intel Xeon).", "r²SCAN+rVV10 held relaxation, with the learned potential PET-MAD choosing the steps (145 atoms): 476 s on 16 vCPUs (AMD EPYC).", "r²SCAN+rVV10 held relaxation, with the learned potential PET-MAD choosing the steps (145 atoms): 807 s on 32 vCPUs (AMD EPYC).", "r²SCAN+rVV10 search for a saddle in the DFT code, with the learned potential PET-MAD choosing the steps, 5 runs (132 to 145 atoms): 654 to 2,560 s each on 16 vCPUs (AMD EPYC).", "r²SCAN+rVV10 search for a saddle in the DFT code, with the learned potential PET-MAD choosing the steps (145 atoms): 1,282 s on 32 vCPUs (Intel Xeon).", "rev-vdW-DF2 single point, with a search for lower electronic states, 9 runs (127 to 145 atoms): 438 to 1,037 s each on 16 vCPUs (AMD EPYC).", "optB88-vdW single point, with a search for lower electronic states, 9 runs (127 to 145 atoms): 487 to 936 s each on 16 vCPUs (AMD EPYC, Intel Xeon).", "rev-vdW-DF2 single point of a molecule in the DFT code, with a search for lower electronic states, 2 runs (2 to 5 atoms): 15 to 16 s each on 8 vCPUs (AMD EPYC).", "optB88-vdW single point of a molecule in the DFT code, with a search for lower electronic states, 2 runs (2 to 5 atoms): 11 to 15 s each on 8 vCPUs (AMD EPYC).", "rev-vdW-DF2 single point, with a search for lower electronic states, 5 runs (145 atoms): 508 to 630 s each on 32 vCPUs (AMD EPYC, Intel Xeon).", "optB88-vdW single point, with a search for lower electronic states, 5 runs (145 atoms): 419 to 800 s each on 32 vCPUs (AMD EPYC, Intel Xeon)."]}